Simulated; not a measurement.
{"formula": "Zn2Ga2Al3", "space_group": "P-1", "property": "plasma frequency and Fermi velocity", "method": {"name": "r²SCAN", "program": "The DFT code and BoltzTraP2 26.3.1", "known_error": "In our tests on 28 metals, its plasma frequencies missed the measured ones by 13% in the median and were mostly too high, most of all in the magnets Fe and FeSn, at 1.7 and 2.6 times the measured."}, "notes": ["The sums over the Fermi surface are at 300 K, without spin–orbit coupling. The plasma frequency is Drude's, unscreened. All electrons are taken to have one mean free path λ, which isn't calculated. Correlations that make electrons heavier are left out.", "The remaining notes are on the crystal's structure and ground state.", "The crystal's structure is within 0.1 Å of space group C2/m."], "caution": "Some of these results are doubtful; see the notes after them.", "structure": {"cell": {"a": 4.684, "b": 4.894, "c": 6.147, "alpha": 106.16, "beta": 105.2, "gamma": 107.73}, "sites": [["Zn", "2i", 0.3807, 0.8803, 0.7618], ["Ga", "2i", 0.1214, 0.6218, 0.2443], ["Al", "1a", 0, 0, 0], ["Al", "2i", 0.2594, 0.2592, 0.5189]], "relaxed_in": "r²SCAN", "starting_structure": "a calculated one from the Alexandria database"}, "values": {"plasma_frequency_eV": 9.04, "rms_fermi_velocity_1e5_m_per_s": 12.5, "resistivity_times_mean_free_path_1e-16_ohm_m2": 7.95, "lowest_plasma_frequency_eV": 8.21, "highest_plasma_frequency_eV": 10.23, "resistivity_times_mean_free_path_along_best_axis_1e-16_ohm_m2": 6.47, "resistivity_times_mean_free_path_along_worst_axis_1e-16_ohm_m2": 9.22}, "ground_state": {"method": "r²SCAN", "program": "dft", "energy_above_hull_meV_per_atom": 93, "magnetic_order": "none"}, "notes_on_the_results": {"notes": ["The plasma frequency is 10.23 eV at 16° from b, 8.56 at 6° from a and 8.21 at 6° from the normal to the ab plane, with a root mean square of 9.04. On their own k-mesh, these sums have 0.34 states per eV and atom at the Fermi level.", "The resistivity times λ is 6.47 × 10⁻¹⁶ Ω m² at 14° from b, 8.74 at 6° from a and 9.22 at 5° from the normal to the ab plane, with a harmonic mean of 7.95.", "A check of the slopes at some points suggests that the interpolation makes the plasma frequency about 3% too low."]}, "run_times": {"this_property": ["r²SCAN single point with band energies, 19 runs (7 atoms, 420 k-points): from 5 s (bands at 320 k-points) to 38 s (bands at 2,186 k-points) on 16 vCPUs, summing to 6.2 min.", "BoltzTraP2, band interpolation and Boltzmann transport, 3 runs (7 atoms): from 9 s (5 bands, 338 irreducible k-points) to 48 s (5 bands, 2,642 irreducible k-points) on 4 vCPUs, summing to 70 s.", "BoltzTraP2, band interpolation and Boltzmann transport, 2 runs (7 atoms): 2.4 min (5 bands, 7,487 irreducible k-points) and 10 min (6 bands, 15,302 irreducible k-points) on 32 vCPUs (AMD EPYC).", "Together these used 8.6 vCPU-hours."]}}